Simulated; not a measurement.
{"formula": "Ra2CeNbO6", "space_group": "C2/m", "property": "Bader charges", "method": {"name": "r²SCAN+U (U = 1 eV on Ce), with Bader's analysis of the density", "program": "our DFT code", "known_error": "In our tests on over 100 crystals, our DFT code's and VASP's mean charges of an element differed by 0.01 e in the median, and by about 0.3 e at most, in perchlorates, where our DFT code's match a calculation with all the electrons."}, "notes": ["A Bader charge is not an oxidation state: in a salt it's usually smaller, and in an alloy it also counts how the atoms share the space.", "Our own script averages the atoms' charges, and gives any maximum of the density on a bond between two like atoms of a non-metal or metalloid to those atoms.", "The values leave out spin–orbit coupling.", "The remaining notes are on the crystal's structure and ground state.", "Nearly all the compounds of Ra from which the hull is built are copies of like elements' compounds, so a missing competing phase is likelier than usual.", "In our tests on UO₂, CeO₂ and CeF₃, the gap in r²SCAN+U was about 1 to 3 eV too narrow (against the measured gaps in Chen and Kaltsoyannis, J. Phys. Chem. C 126, 11426, 2022; Lukens et al., Chemical Science, 2023; and Itoh et al., Journal of Luminescence, 2009).", "r²SCAN+U can choose the wrong magnetic order, or give one to a crystal that really has none."], "caution": "The crystal's structure or ground state is in some doubt; see the notes after the results.", "structure": {"cell": {"a": 10.666, "b": 6.156, "c": 6.177, "beta": 125.32}, "sites": [["Ra", "4i", 0.2496, 0, 0.7489], ["Ce", "2a", 0, 0, 0], ["Nb", "2d", 0, 0.5, 0.5], ["O", "4i", 0.2708, 0, 0.2389], ["O", "8j", 0.0164, 0.2699, 0.2876]], "relaxed_in": "r²SCAN+U (U = 1 eV on Ce)", "starting_structure": "a guess, made by putting other elements into another crystal's structure, with its cell estimated from like compounds, by learned potentials and a fit to DFT's volumes"}, "values": {"mean_charges_e": {"Ra": 1.62, "Ce": 2.07, "Nb": 2.86, "O": -1.36}, "mean_basin_volumes_Å3": {"Ra": 26.6, "Ce": 16.9, "Nb": 8.9, "O": 14.4}}, "ground_state": {"method": "r²SCAN+U", "program": "our DFT code", "energy_above_hull_meV_per_atom": 0, "magnetic_order": "ferromagnetic", "kind_of_order_is_decided_in_this_method": false}, "notes_on_the_results": {"notes": ["The remaining notes are on the crystal's structure and ground state.", "The magnetic order is undecided, since the lowest states are too close to rank with confidence."]}, "run_times": {"this_property": ["Our DFT code, r²SCAN+U single point with Bader charges (10 atoms, 6×6×6 k-mesh, spin-polarised): 30 s on 16 vCPUs (Intel Xeon)."]}}